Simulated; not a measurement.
{"formula": "HfTiCoNi", "space_group": "F-43m", "property": "magnetocrystalline anisotropy and orbital moments", "method": {"name": "r²SCAN with spin–orbit coupling, by second variation with a local stand-in for r²SCAN's exchange–correlation kernel in the spins' response", "program": "dft", "known_error": "We haven't tested its orbital moments against measurements."}, "notes": ["Orbital moments are means over a site's atoms, within atomic spheres, in second variation, and positive where parallel to the atom's spin.", "The finest k-mesh has 729 points, with 45 empty bands and a smearing of 0.1 eV.", "The remaining notes are on the crystal's structure and ground state.", "r²SCAN puts the magnetic metals Cr, Fe and Co too low in energy beside many of their compounds, so one that has been made can seem unstable, most of all where that element is among its competing phases.", "r²SCAN can give a metal moments that are too large, or that the real one lacks, and can choose the wrong order."], "structure": {"cell": {"a": 6.17}, "sites": [["Hf", "4a", 0, 0, 0], ["Ti", "4b", 0.5, 0.5, 0.5], ["Co", "4c", 0.25, 0.25, 0.25], ["Ni", "4d", 0.75, 0.75, 0.75]], "relaxed_in": "r²SCAN", "starting_structure": "a calculated one from the Alexandria database"}, "values": {"anisotropy_constant_MJ_per_m3": null, "orbital_moments_μB": {"spins along a": {"Hf": -0.003, "Ti": -0.028, "Co": 0.058, "Ni": 0.029}}}, "ground_state": {"method": "r²SCAN", "program": "dft", "energy_above_hull_meV_per_atom": 112, "magnetic_order": "ferrimagnetic"}, "notes_on_the_results": {"notes": ["Spin–orbit coupling is added to the collinear state by second variation. In r²SCAN the spin moments within atomic spheres are Hf 0.16, Ti 0.49, Co −1.43, Ni 0.41 μB.", "The crystal and its order are cubic, so to second order in the coupling no direction is favoured. The fourth-order constant that is left isn't calculated. In a metal it is usually some hundredths of a MJ/m³, but can be much more where an atom has a large orbital moment."]}, "run_times": {"this_property": ["r²SCAN single point with force-theorem magnetic anisotropy (4 atoms, 9×9×9 k-mesh, spin-polarised): 43 s on 4 vCPUs (Intel Xeon)."]}}